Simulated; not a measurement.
{"material": "Sb(0001) on RuSi(110) (caesium chloride structure)", "family": "metal films on silicides and a germanide", "design": {"metal": "Sb(0001)", "substrate": "RuSi(110)"}, "interface": "Sb(0001) on RuSi(110) (caesium chloride structure)", "metal_structure": "α-arsenic", "model": "A clean film on a clean face, at 0 K. It is strained to a common cell with at least six of its atoms to a layer, and never to a smaller one or a multiple of that, even where the two lattices match, so it usually meets the face at many different sites. The work of adhesion is the work to part them, or twice the metal's surface energy if that is less. The contact angle follows from it by the Young–Dupré equation.", "method": "r²SCAN+rVV10 with PAW at 450 eV, in the DFT code. The learned potential PET-MAD searched for the face's reconstruction and the film's placing, and DFT relaxed the lowest that it found, with the ceramic's lower half held and the film's outer layers rigid. There is no dipole correction. Each material's crystal and surface energy, and an insulator's band edges, were calculated once beforehand, and aren't among this design's timed runs.", "check_against_measurements": {"summary": "No measurement of wetting was found for these crystals, so the values are unchecked. On insulating oxides and halides, the same method's changes were 0.73 J/m² off, against 0.84 for predicting none.", "properties": {}}, "caution": "Some of these results are doubtful; see the notes after them.", "work_of_adhesion_J_per_m2": 0.6, "work_to_part_J_per_m2": 1.14, "work_to_part_before_sides_relax_J_per_m2": 1.59, "work_to_part_by_PET_MAD_J_per_m2": 0.84, "given_back_as_sides_relax_J_per_m2": {"film": 0.36, "ceramic": 0.09}, "contact_angle_degrees": 0, "metal_surface_energy_J_per_m2": 0.3, "ceramic_surface_energy_mean_of_both_faces_J_per_m2": 2.08, "first_layer_above_highest_ceramic_atom_angstrom": 2.48, "first_layer_to_nearest_ceramic_atom": {"Sb–Si": {"least_angstrom": 2.9, "mean_angstrom": 3.18, "film_atoms": 8, "film_atoms_near_the_least": 5, "near_means_within_angstrom": 0.35}, "Sb–Ru": {"least_angstrom": 2.62, "mean_angstrom": 2.72, "film_atoms": 8, "film_atoms_near_the_least": 8, "near_means_within_angstrom": 0.35}}, "in_the_top_angstrom_of_a_cell_of_the_bare_face": "1 Si and 1 Ru", "area_angstrom2": 131.6, "film_principal_strains": [0.0398, -0.0249], "angle_as_laid_between_film_shortest_in_plane_bond_and_face_shortest_repeat_degrees": 13.3, "k_mesh": [3, 2, 1], "crystals": ["RuSi is indexed in Pm-3m, with a = 2.908 Å, as DFT relaxed it. It started from the Materials Project's entry mp-381, which PET-MAD relaxed first.", "Sb is indexed in R-3m, with a = 4.328 Å, c = 11.344 Å, as DFT relaxed it. It started from the Crystallography Open Database's entry 9009655, which PET-MAD relaxed first."], "structure_relaxed_by_PET_MAD": {"cell_angstrom": [[-8.225, 2.908, 0.0], [-4.113, -14.541, 0.0], [0.0, 0.0, 28.937]], "elements": ["Si", "Si", "Si", "Si", "Si", "Si", "Si", "Si", "Si", "Si", "Si", "Ru", "Ru", "Ru", "Ru", "Ru", "Ru", "Ru", "Ru", "Ru", "Ru", "Ru", "Si", "Si", "Si", "Si", "Si", "Si", "Si", "Si", "Si", "Si", "Si", "Ru", "Ru", "Ru", "Ru", "Ru", "Ru", "Ru", "Ru", "Ru", "Ru", "Ru", "Si", "Si", "Si", "Si", "Si", "Si", "Si", "Si", "Si", "Si", "Si", "Ru", "Ru", "Ru", "Ru", "Ru", "Ru", "Ru", "Ru", "Ru", "Ru", "Ru", "Si", "Si", "Si", "Si", "Si", "Si", "Si", "Si", "Si", "Si", "Si", "Ru", "Ru", "Ru", "Ru", "Ru", "Ru", "Ru", "Ru", "Ru", "Ru", "Ru", "Sb", "Sb", "Sb", "Sb", "Sb", "Sb", "Sb", "Sb", "Sb", "Sb", "Sb", "Sb", "Sb", "Sb", "Sb", "Sb", "Sb", "Sb", "Sb", "Sb", "Sb", "Sb", "Sb", "Sb", "Sb", "Sb", "Sb", "Sb", "Sb", "Sb", "Sb", "Sb", "Sb", "Sb", "Sb", "Sb", "Sb", "Sb", "Sb", "Sb", "Sb", "Sb", "Sb", "Sb", "Sb", "Sb", "Sb", "Sb"], "positions_angstrom": [[-6.166, -10.175, 5.5], [-10.279, -10.175, 5.5], [-6.166, -7.267, 5.5], [-10.279, -7.267, 5.5], [-6.166, -4.359, 5.5], [-10.279, -4.359, 5.5], [-6.166, -1.45, 5.5], [-2.054, -4.359, 5.5], [-6.166, -13.083, 5.5], [-6.166, 1.458, 5.5], [-2.054, -1.45, 5.5], [-4.112, -11.634, 5.63], [-8.225, -11.634, 5.63], [-4.112, -8.726, 5.63], [-8.225, -8.726, 5.63], [-4.112, -5.818, 5.63], [-8.225, -5.818, 5.63], [-4.112, -2.909, 5.63], [-8.225, -2.909, 5.63], [-8.225, 2.907, 5.63], [-4.112, -0.001, 5.63], [-8.225, -0.001, 5.63], [-4.113, -10.178, 7.602], [-8.225, -10.178, 7.602], [-4.113, -7.27, 7.602], [-8.225, -7.27, 7.602], [-4.113, -4.362, 7.602], [-8.225, -4.362, 7.602], [-4.113, -1.454, 7.602], [-8.225, -1.454, 7.602], [-4.113, -13.086, 7.602], [-4.113, 1.454, 7.602], [-8.225, 1.454, 7.602], [-6.169, -11.632, 7.602], [-10.282, -11.632, 7.602], [-6.169, -8.724, 7.602], [-10.282, -8.724, 7.602], [-6.169, -5.816, 7.602], [-10.282, -5.816, 7.602], [-6.169, -2.908, 7.602], [-2.056, -5.816, 7.602], [-2.056, -0.0, 7.602], [-6.169, -0.0, 7.602], [-2.056, -2.908, 7.602], [-6.177, -10.174, 9.704], [-10.315, -10.175, 9.703], [-6.167, -7.282, 9.696], [-10.287, -7.279, 9.718], [-6.153, -4.376, 9.688], [-2.023, -7.28, 9.695], [-6.152, -1.45, 9.688], [-2.042, -4.367, 9.679], [-6.185, -13.072, 9.711], [-6.175, 1.46, 9.688], [-2.068, -1.461, 9.698], [-4.135, -11.626, 9.648], [-8.242, -11.621, 9.63], [-4.084, -8.719, 9.666], [-8.257, -8.725, 9.655], [-4.083, -5.82, 9.62], [-8.222, -5.82, 9.651], [-4.122, -2.908, 9.641], [-8.173, -2.91, 9.638], [-0.048, 0.002, 9.646], [-4.095, 0.002, 9.643], [-8.222, 0.004, 9.622], [-4.135, -10.146, 11.702], [-8.319, -10.157, 11.697], [-4.001, -7.236, 11.669], [-8.24, -7.308, 11.701], [-4.116, -4.394, 11.659], [-8.177, -4.35, 11.689], [-4.115, -1.452, 11.681], [-8.144, -1.444, 11.637], [-4.172, -13.108, 11.688], [-8.216, -13.062, 11.651], [-8.293, 1.443, 11.66], [-6.21, -11.591, 11.686], [-10.321, -11.67, 11.66], [-6.193, -8.702, 11.689], [-10.352, -8.747, 11.717], [-6.123, -5.858, 11.651], [-10.239, -5.827, 11.741], [-6.132, -2.914, 11.737], [-1.99, -5.788, 11.65], [-2.091, -0.01, 11.759], [-6.165, 0.03, 11.661], [-2.058, -2.953, 11.66], [-5.916, -2.888, 14.34], [-6.48, -14.645, 14.383], [-7.187, -10.591, 14.178], [-5.468, -7.258, 14.04], [-1.761, -4.332, 14.081], [-10.511, -13.15, 14.089], [-3.199, -11.858, 14.339], [-9.498, -5.789, 14.33], [-3.38, -2.457, 15.762], [-4.01, -14.247, 15.831], [-4.903, -9.937, 15.796], [-2.949, -6.662, 15.559], [-7.545, -0.954, 15.708], [-8.183, -12.795, 15.818], [-9.103, -8.31, 15.834], [-6.929, -5.234, 15.648], [-7.779, -3.433, 18.146], [-4.694, -0.525, 18.146], [-9.835, -10.703, 18.146], [-6.751, -7.795, 18.146], [-3.666, -4.887, 18.146], [-0.582, -1.979, 18.146], [-5.723, -12.157, 18.146], [-2.638, -9.249, 18.146], [-5.38, -2.948, 19.656], [-6.408, -14.581, 19.656], [-7.436, -10.218, 19.656], [-4.352, -7.31, 19.656], [-1.267, -4.402, 19.656], [-10.521, -13.127, 19.656], [-3.324, -11.672, 19.656], [-8.464, -5.856, 19.656], [-2.981, -2.464, 21.927], [-4.009, -14.096, 21.927], [-5.037, -9.734, 21.927], [-1.953, -6.826, 21.927], [-7.094, -1.009, 21.927], [-8.122, -12.642, 21.927], [-9.15, -8.28, 21.927], [-6.065, -5.372, 21.927], [-7.779, -3.433, 23.437], [-4.694, -0.525, 23.437], [-9.835, -10.703, 23.437], [-6.751, -7.795, 23.437], [-3.666, -4.887, 23.437], [-0.582, -1.979, 23.437], [-5.723, -12.157, 23.437], [-2.638, -9.249, 23.437]]}, "structure_relaxed_by_DFT": {"cell_angstrom": [[-8.225, 2.908, 0.0], [-4.113, -14.541, 0.0], [0.0, 0.0, 28.937]], "elements": ["Si", "Si", "Si", "Si", "Si", "Si", "Si", "Si", "Si", "Si", "Si", "Ru", "Ru", "Ru", "Ru", "Ru", "Ru", "Ru", "Ru", "Ru", "Ru", "Ru", "Si", "Si", "Si", "Si", "Si", "Si", "Si", "Si", "Si", "Si", "Si", "Ru", "Ru", "Ru", "Ru", "Ru", "Ru", "Ru", "Ru", "Ru", "Ru", "Ru", "Si", "Si", "Si", "Si", "Si", "Si", "Si", "Si", "Si", "Si", "Si", "Ru", "Ru", "Ru", "Ru", "Ru", "Ru", "Ru", "Ru", "Ru", "Ru", "Ru", "Si", "Si", "Si", "Si", "Si", "Si", "Si", "Si", "Si", "Si", "Si", "Ru", "Ru", "Ru", "Ru", "Ru", "Ru", "Ru", "Ru", "Ru", "Ru", "Ru", "Sb", "Sb", "Sb", "Sb", "Sb", "Sb", "Sb", "Sb", "Sb", "Sb", "Sb", "Sb", "Sb", "Sb", "Sb", "Sb", "Sb", "Sb", "Sb", "Sb", "Sb", "Sb", "Sb", "Sb", "Sb", "Sb", "Sb", "Sb", "Sb", "Sb", "Sb", "Sb", "Sb", "Sb", "Sb", "Sb", "Sb", "Sb", "Sb", "Sb", "Sb", "Sb", "Sb", "Sb", "Sb", "Sb", "Sb", "Sb"], "positions_angstrom": [[-6.166, -10.175, 5.5], [-10.279, -10.175, 5.5], [-6.166, -7.267, 5.5], [-10.279, -7.267, 5.5], [-6.166, -4.359, 5.5], [-10.279, -4.359, 5.5], [-6.166, -1.45, 5.5], [-2.054, -4.359, 5.5], [-6.166, -13.083, 5.5], [-6.166, 1.458, 5.5], [-2.054, -1.45, 5.5], [-4.112, -11.634, 5.63], [-8.225, -11.634, 5.63], [-4.112, -8.726, 5.63], [-8.225, -8.726, 5.63], [-4.112, -5.818, 5.63], [-8.225, -5.818, 5.63], [-4.112, -2.909, 5.63], [-8.225, -2.909, 5.63], [-8.225, 2.907, 5.63], [-4.112, -0.001, 5.63], [-8.225, -0.001, 5.63], [-4.113, -10.178, 7.602], [-8.225, -10.178, 7.602], [-4.113, -7.27, 7.602], [-8.225, -7.27, 7.602], [-4.113, -4.362, 7.602], [-8.225, -4.362, 7.602], [-4.113, -1.454, 7.602], [-8.225, -1.454, 7.602], [-4.113, -13.086, 7.602], [-4.113, 1.454, 7.602], [-8.225, 1.454, 7.602], [-6.169, -11.632, 7.602], [-10.282, -11.632, 7.602], [-6.169, -8.724, 7.602], [-10.282, -8.724, 7.602], [-6.169, -5.816, 7.602], [-10.282, -5.816, 7.602], [-6.169, -2.908, 7.602], [-2.056, -5.816, 7.602], [-2.056, 0.0, 7.602], [-6.169, 0.0, 7.602], [-2.056, -2.908, 7.602], [-6.181, -10.182, 9.675], [-10.312, -10.174, 9.677], [-6.167, -7.276, 9.655], [-10.291, -7.276, 9.688], [-6.161, -4.362, 9.661], [-2.035, -7.274, 9.67], [-6.159, -1.455, 9.669], [-2.043, -4.367, 9.667], [-6.183, -13.082, 9.681], [-6.18, 1.462, 9.673], [-2.067, -1.46, 9.68], [-4.137, -11.634, 9.643], [-8.241, -11.625, 9.631], [-4.09, -8.725, 9.636], [-8.26, -8.726, 9.634], [-4.084, -5.813, 9.611], [-8.232, -5.814, 9.627], [-4.12, -2.906, 9.635], [-8.184, -2.908, 9.63], [-0.047, 0.001, 9.638], [-4.099, -0.001, 9.632], [-8.221, 0.004, 9.621], [-4.125, -10.134, 11.691], [-8.3, -10.158, 11.712], [-4.041, -7.261, 11.683], [-8.245, -7.286, 11.674], [-4.126, -4.398, 11.672], [-8.183, -4.373, 11.703], [-4.114, -1.463, 11.686], [-8.172, -1.447, 11.664], [-4.179, -13.09, 11.716], [-8.225, -13.066, 11.649], [-8.287, 1.445, 11.672], [-6.205, -11.601, 11.685], [-10.334, -11.66, 11.656], [-6.184, -8.702, 11.637], [-10.336, -8.749, 11.7], [-6.14, -5.865, 11.618], [-10.254, -5.814, 11.711], [-6.148, -2.91, 11.712], [-2.011, -5.789, 11.646], [-2.096, -0.011, 11.732], [-6.16, 0.029, 11.652], [-2.051, -2.963, 11.662], [-5.956, -2.812, 14.324], [-6.43, -14.716, 14.372], [-6.879, -10.72, 14.173], [-5.909, -7.156, 13.978], [-1.88, -4.426, 14.103], [-10.444, -13.18, 14.094], [-2.924, -11.992, 14.312], [-9.695, -5.78, 14.323], [-3.408, -2.497, 15.738], [-3.931, -14.306, 15.774], [-4.497, -9.985, 15.695], [-3.398, -6.913, 15.473], [-7.622, -0.9, 15.626], [-8.052, -12.808, 15.773], [-8.584, -8.497, 15.447], [-7.122, -5.071, 15.591], [-7.758, -3.438, 18.084], [-4.673, -0.529, 18.084], [-9.814, -10.708, 18.084], [-6.73, -7.8, 18.084], [-3.645, -4.892, 18.084], [-0.561, -1.984, 18.084], [-5.702, -12.162, 18.084], [-2.617, -9.254, 18.084], [-5.359, -2.953, 19.595], [-6.387, -14.585, 19.595], [-7.415, -10.223, 19.595], [-4.331, -7.315, 19.595], [-1.246, -4.407, 19.595], [-10.5, -13.131, 19.595], [-3.302, -11.677, 19.595], [-8.443, -5.861, 19.595], [-2.96, -2.468, 21.866], [-3.988, -14.101, 21.866], [-5.016, -9.738, 21.866], [-1.932, -6.83, 21.866], [-7.072, -1.014, 21.866], [-8.101, -12.647, 21.866], [-9.129, -8.284, 21.866], [-6.044, -5.376, 21.866], [-7.758, -3.438, 23.376], [-4.673, -0.529, 23.376], [-9.814, -10.708, 23.376], [-6.73, -7.8, 23.376], [-3.645, -4.892, 23.376], [-0.561, -1.984, 23.376], [-5.702, -12.162, 23.376], [-2.617, -9.254, 23.376]]}, "work_of_adhesion_is_capped": "The calculated work to part is larger than the metal's own work of cohesion, so the work of adhesion is the latter. The work to part is the interface's, and a margin of under about 0.1 J/m² doesn't settle which would break first.", "notes_on_the_results": {"warnings": ["The first layer's atoms have moved sideways against one another by 0.7 Å in rms, so that layer has turned or rearranged under the rest of the film, and the results are for that structure. In PET-MAD this placing takes 0.84 J/m² to part, against a median of 0.83 for all 16."]}, "run_times": ["search of a film's placings with PET-MAD (136 atoms): 101 s on 16 vCPUs (AMD EPYC).", "r²SCAN+rVV10 relaxation of a slab, 5 runs (48 to 136 atoms): 70 to 735 s each on 16 vCPUs (AMD EPYC, Intel Xeon)."]}